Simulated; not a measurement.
{"series": "Crystals in Pmmn with 2+4 Au and 2 X in the primitive cell: Hall coefficients", "what_changes": "the element X, and at times its site or the structure's type", "about": "These values are gathered from the members' own records, and the series may have further members that aren't given here. A pair of members is compared in the methods that have both. The methods disagree on it if two put it in opposite orders, each by more than any stated margin, and it's otherwise too close to tell if one is within that margin. Signs are counted likewise. A percentage is null where the mean size is within the margin. Agreement between methods doesn't show that they're right.", "quantities": [{"quantity": "the mean weak-field Hall coefficient at 295 K, for equal mean free paths, in 1e-10 m³/C", "methods_and_checks": ["Plane-wave PAW DFT, on perfect crystals at zero pressure, some of which may really be disordered, or stable only at another pressure or temperature. The main method is r²SCAN. Every method takes the main one's 0 K lattice. The transport is semiclassical, and the scattering isn't calculated: all states are assumed to have equal paths. The mean is a third of the Hall tensor's trace, and is negative for electrons. Our Hall coefficients missed their lab check, which was fixed beforehand for equal paths. In 15 nonmagnetic compounds at room temperature, two of them silicides and none an aluminide, the main method's differed from the measured ones by a median 59%, with one sign wrong, and 5 of 14 elements' signs were wrong too. For equal times the compounds' differed by 57%, with no sign wrong. With the phonons' own scattering they differed by 39%, with no sign wrong, in the 14 that gave a value. Most of the measurements are of films or were read off figures, and three doubtful ones were left out. Other studies of three of our worst misses, which we looked for only afterwards, differ from those used by up to tenfold and lie nearer to ours, so these figures may overstate our errors up to twofold."], "members": [{"member": "YAu3 (Pmmn)", "note": "The mean Hall coefficient's sign depends on the scattering: r²SCAN's for equal paths is the opposite of that for equal times, and so may be wrong. In r²SCAN its bands' parts of the mean Hall coefficient for equal paths nearly cancel, so unequal scattering could change even its sign.", "r²SCAN": 1.29, "PBEsol": 0.953, "LAK": 1.76, "HSE06": 1.03, "r²SCAN with spin–orbit coupling": 0.805}, {"member": "ZrAu3 (Pmmn)", "note": "In HSE06 the program warned of a possible lower state, with a gap or unpaired spins, though true metals can get that warning too. None was searched for. The mean Hall coefficient's sign depends on the scattering: r²SCAN's for equal paths is the opposite of that for equal times and the phonons' own scattering in r²SCAN, and so may be wrong. In r²SCAN its bands' parts of the mean Hall coefficient for equal paths nearly cancel, so unequal scattering could change even its sign. In r²SCAN its ρλ differs 2.1-fold between directions, so a polycrystal's Hall coefficient can lie far from this mean.", "r²SCAN": 0.141, "PBEsol": 0.101, "LAK": 0.044, "HSE06": 0.276, "r²SCAN with spin–orbit coupling": 0.242}, {"member": "Au3In (Pmmn)", "note": "The mean Hall coefficient's sign depends on the scattering: r²SCAN's for equal paths is the opposite of that for equal times and the phonons' own scattering in r²SCAN, and so may be wrong. In r²SCAN its bands' parts of the mean Hall coefficient for equal paths nearly cancel, so unequal scattering could change even its sign.", "r²SCAN": 0.326, "PBEsol": 0.421, "LAK": 0.188, "HSE06": 0.5, "r²SCAN with spin–orbit coupling": 0.268}, {"member": "LuAu3 (Pmmn)", "note": "The mean Hall coefficient's sign depends on the scattering: r²SCAN's for equal paths is the opposite of that for equal times, and so may be wrong. In r²SCAN its bands' parts of the mean Hall coefficient for equal paths nearly cancel, so unequal scattering could change even its sign.", "r²SCAN": 0.701, "PBEsol": 0.59, "LAK": 0.9, "HSE06": 0.632, "r²SCAN with spin–orbit coupling": 0.442}, {"member": "HfAu3 (Pmmn)", "note": "In HSE06 the program warned of a possible lower state, with a gap or unpaired spins, though true metals can get that warning too. None was searched for. For a field along at least one axis, the Hall coefficient's sign depends on the scattering. In r²SCAN its bands' parts of the mean Hall coefficient for equal paths nearly cancel, so unequal scattering could change even its sign. In r²SCAN its ρλ differs 2.3-fold between directions, so a polycrystal's Hall coefficient can lie far from this mean.", "r²SCAN": -0.131, "PBEsol": -0.133, "LAK": -0.264, "HSE06": -0.056, "r²SCAN with spin–orbit coupling": -0.401}], "agreement": {"margin": 0.05, "all methods": {"on_each_member's_sign": {"agree": 4, "disagree": 0, "too_close_to_tell": 1}, "on_each_pair's_order": {"agree": 9, "disagree": 0, "too_close_to_tell": 1}}, "PBEsol against r²SCAN": {"on_each_member's_sign": {"agree": 5, "disagree": 0}, "on_each_pair's_order": {"agree": 10, "disagree": 0}, "mean_difference": -0.079, "mean_absolute_difference_as_percent_of_the_mean_size": 22.6, "mean_absolute_difference_in_changes_between_members_as_percent_of_their_mean_size": 28.6}, "LAK against r²SCAN": {"on_each_member's_sign": {"agree": 4, "disagree": 0, "too_close_to_tell": 1}, "on_each_pair's_order": {"agree": 10, "disagree": 0}, "mean_difference": 0.0602, "mean_absolute_difference_as_percent_of_the_mean_size": 40.1, "mean_absolute_difference_in_changes_between_members_as_percent_of_their_mean_size": 45.5}, "HSE06 against r²SCAN": {"on_each_member's_sign": {"agree": 5, "disagree": 0}, "on_each_pair's_order": {"agree": 10, "disagree": 0}, "mean_difference": 0.011, "mean_absolute_difference_as_percent_of_the_mean_size": 27.5, "mean_absolute_difference_in_changes_between_members_as_percent_of_their_mean_size": 31.5}, "r²SCAN with spin–orbit coupling against r²SCAN": {"on_each_member's_sign": {"agree": 5, "disagree": 0}, "on_each_pair's_order": {"agree": 9, "disagree": 0, "too_close_to_tell": 1}, "mean_difference": -0.194, "mean_absolute_difference_as_percent_of_the_mean_size": 45.3, "mean_absolute_difference_in_changes_between_members_as_percent_of_their_mean_size": 40.7}}}, {"quantity": "the mean weak-field Hall coefficient at 295 K, for equal relaxation times, in 1e-10 m³/C", "methods_and_checks": ["Plane-wave PAW DFT, on perfect crystals at zero pressure, some of which may really be disordered, or stable only at another pressure or temperature. The main method is r²SCAN. Every method takes the main one's 0 K lattice. The transport is semiclassical, and the scattering isn't calculated: all states are assumed to have equal times. The mean is a third of the Hall tensor's trace, and is negative for electrons. Our Hall coefficients missed their lab check, which was fixed beforehand for equal paths. In 15 nonmagnetic compounds at room temperature, two of them silicides and none an aluminide, the main method's differed from the measured ones by a median 59%, with one sign wrong, and 5 of 14 elements' signs were wrong too. For equal times the compounds' differed by 57%, with no sign wrong. With the phonons' own scattering they differed by 39%, with no sign wrong, in the 14 that gave a value. Most of the measurements are of films or were read off figures, and three doubtful ones were left out. Other studies of three of our worst misses, which we looked for only afterwards, differ from those used by up to tenfold and lie nearer to ours, so these figures may overstate our errors up to twofold."], "members": [{"member": "YAu3 (Pmmn)", "note": "The mean Hall coefficient's sign depends on the scattering: r²SCAN's for equal paths is the opposite of that for equal times, and so may be wrong. In r²SCAN its bands' parts of the mean Hall coefficient for equal paths nearly cancel, so unequal scattering could change even its sign.", "r²SCAN": -1.63, "PBEsol": -1.85, "LAK": -1.79, "HSE06": -1.46, "r²SCAN with spin–orbit coupling": -2.48}, {"member": "ZrAu3 (Pmmn)", "note": "In HSE06 the program warned of a possible lower state, with a gap or unpaired spins, though true metals can get that warning too. None was searched for. The mean Hall coefficient's sign depends on the scattering: r²SCAN's for equal paths is the opposite of that for equal times and the phonons' own scattering in r²SCAN, and so may be wrong. In r²SCAN its bands' parts of the mean Hall coefficient for equal paths nearly cancel, so unequal scattering could change even its sign. In r²SCAN its ρλ differs 2.1-fold between directions, so a polycrystal's Hall coefficient can lie far from this mean.", "r²SCAN": -1.87, "PBEsol": -2.05, "LAK": -1.76, "HSE06": -1.89, "r²SCAN with spin–orbit coupling": -1.73}, {"member": "Au3In (Pmmn)", "note": "The mean Hall coefficient's sign depends on the scattering: r²SCAN's for equal paths is the opposite of that for equal times and the phonons' own scattering in r²SCAN, and so may be wrong. In r²SCAN its bands' parts of the mean Hall coefficient for equal paths nearly cancel, so unequal scattering could change even its sign.", "r²SCAN": -0.112, "PBEsol": 0.116, "LAK": -0.28, "HSE06": 0.052, "r²SCAN with spin–orbit coupling": 0.167}, {"member": "LuAu3 (Pmmn)", "note": "The mean Hall coefficient's sign depends on the scattering: r²SCAN's for equal paths is the opposite of that for equal times, and so may be wrong. In r²SCAN its bands' parts of the mean Hall coefficient for equal paths nearly cancel, so unequal scattering could change even its sign.", "r²SCAN": -1.74, "PBEsol": -1.93, "LAK": -1.66, "HSE06": -1.7, "r²SCAN with spin–orbit coupling": -2.17}, {"member": "HfAu3 (Pmmn)", "note": "In HSE06 the program warned of a possible lower state, with a gap or unpaired spins, though true metals can get that warning too. None was searched for. For a field along at least one axis, the Hall coefficient's sign depends on the scattering. In r²SCAN its bands' parts of the mean Hall coefficient for equal paths nearly cancel, so unequal scattering could change even its sign. In r²SCAN its ρλ differs 2.3-fold between directions, so a polycrystal's Hall coefficient can lie far from this mean.", "r²SCAN": -2.1, "PBEsol": -2.08, "LAK": -2.1, "HSE06": -1.84, "r²SCAN with spin–orbit coupling": -2.01}], "agreement": {"margin": 0.05, "all methods": {"on_each_member's_sign": {"agree": 4, "disagree": 1}, "on_each_pair's_order": {"agree": 4, "disagree": 5, "too_close_to_tell": 1}}, "PBEsol against r²SCAN": {"on_each_member's_sign": {"agree": 4, "disagree": 1}, "on_each_pair's_order": {"agree": 9, "disagree": 0, "too_close_to_tell": 1}, "mean_difference": -0.0684, "mean_absolute_difference_as_percent_of_the_mean_size": 11.2, "mean_absolute_difference_in_changes_between_members_as_percent_of_their_mean_size": 26.2}, "LAK against r²SCAN": {"on_each_member's_sign": {"agree": 5, "disagree": 0}, "on_each_pair's_order": {"agree": 8, "disagree": 1, "too_close_to_tell": 1}, "mean_difference": -0.0276, "mean_absolute_difference_as_percent_of_the_mean_size": 7.0, "mean_absolute_difference_in_changes_between_members_as_percent_of_their_mean_size": 18.9}, "HSE06 against r²SCAN": {"on_each_member's_sign": {"agree": 4, "disagree": 1}, "on_each_pair's_order": {"agree": 9, "disagree": 0, "too_close_to_tell": 1}, "mean_difference": 0.123, "mean_absolute_difference_as_percent_of_the_mean_size": 8.8, "mean_absolute_difference_in_changes_between_members_as_percent_of_their_mean_size": 16.4}, "r²SCAN with spin–orbit coupling against r²SCAN": {"on_each_member's_sign": {"agree": 4, "disagree": 1}, "on_each_pair's_order": {"agree": 5, "disagree": 5}, "mean_difference": -0.154, "mean_absolute_difference_as_percent_of_the_mean_size": 24.0, "mean_absolute_difference_in_changes_between_members_as_percent_of_their_mean_size": 67.1}}}, {"quantity": "the transverse magnetoresistance at 295 K, in 10 T and for a path of 10 nm, in %", "methods_and_checks": ["Plane-wave PAW DFT, on perfect crystals at zero pressure, some of which may really be disordered, or stable only at another pressure or temperature. The main method is r²SCAN. Every method takes the main one's 0 K lattice. The transport is semiclassical, and the scattering isn't calculated: all states are assumed to have equal paths. It's a mean over three axes at right angles, and has no lab check."], "members": [{"member": "YAu3 (Pmmn)", "r²SCAN": 2.5, "PBEsol": 2.6, "LAK": 2.4, "HSE06": 2.6, "r²SCAN with spin–orbit coupling": 2.6}, {"member": "ZrAu3 (Pmmn)", "note": "In HSE06 the program warned of a possible lower state, with a gap or unpaired spins, though true metals can get that warning too. None was searched for.", "r²SCAN": 1.9, "PBEsol": 1.9, "LAK": 2.1, "HSE06": 1.8, "r²SCAN with spin–orbit coupling": 1.9}, {"member": "Au3In (Pmmn)", "r²SCAN": 2.7, "PBEsol": 2.7, "LAK": 2.7, "HSE06": 3.0, "r²SCAN with spin–orbit coupling": 2.5}, {"member": "LuAu3 (Pmmn)", "r²SCAN": 2.8, "PBEsol": 2.9, "LAK": 2.6, "HSE06": 2.9, "r²SCAN with spin–orbit coupling": 2.9}, {"member": "HfAu3 (Pmmn)", "note": "In HSE06 the program warned of a possible lower state, with a gap or unpaired spins, though true metals can get that warning too. None was searched for.", "r²SCAN": 1.8, "PBEsol": 1.8, "LAK": 1.8, "HSE06": 1.7, "r²SCAN with spin–orbit coupling": 1.9}], "agreement": {"margin": 0.01, "all methods": {"on_each_member's_sign": {"agree": 5, "disagree": 0}, "on_each_pair's_order": {"agree": 7, "disagree": 2, "too_close_to_tell": 1}}, "PBEsol against r²SCAN": {"on_each_member's_sign": {"agree": 5, "disagree": 0}, "on_each_pair's_order": {"agree": 10, "disagree": 0}, "mean_difference": 0.04, "mean_absolute_difference_as_percent_of_the_mean_size": 1.7, "mean_absolute_difference_in_changes_between_members_as_percent_of_their_mean_size": 10.7}, "LAK against r²SCAN": {"on_each_member's_sign": {"agree": 5, "disagree": 0}, "on_each_pair's_order": {"agree": 9, "disagree": 1}, "mean_difference": -0.02, "mean_absolute_difference_as_percent_of_the_mean_size": 4.3, "mean_absolute_difference_in_changes_between_members_as_percent_of_their_mean_size": 32.1}, "HSE06 against r²SCAN": {"on_each_member's_sign": {"agree": 5, "disagree": 0}, "on_each_pair's_order": {"agree": 9, "disagree": 1}, "mean_difference": 0.06, "mean_absolute_difference_as_percent_of_the_mean_size": 6.0, "mean_absolute_difference_in_changes_between_members_as_percent_of_their_mean_size": 35.7}, "r²SCAN with spin–orbit coupling against r²SCAN": {"on_each_member's_sign": {"agree": 5, "disagree": 0}, "on_each_pair's_order": {"agree": 8, "disagree": 1, "too_close_to_tell": 1}, "mean_difference": 0.02, "mean_absolute_difference_as_percent_of_the_mean_size": 4.3, "mean_absolute_difference_in_changes_between_members_as_percent_of_their_mean_size": 25.0}}}, {"quantity": "the mean weak-field Hall coefficient at 295 K, for the phonons' own scattering, in 1e-10 m³/C", "methods_and_checks": ["Plane-wave PAW DFT, on perfect crystals at zero pressure, some of which may really be disordered, or stable only at another pressure or temperature. The main method is r²SCAN. The linearised Boltzmann equation was solved at 295 K, at each functional's own 0 K lattice and without spin–orbit coupling, with harmonic phonons and their couplings from density-functional perturbation theory. It leaves out thermal expansion, anharmonicity, defects and all other scattering. The mean is a third of the Hall tensor's trace, and is negative for electrons. Our Hall coefficients missed their lab check, which was fixed beforehand for equal paths. In 15 nonmagnetic compounds at room temperature, two of them silicides and none an aluminide, the main method's differed from the measured ones by a median 59%, with one sign wrong, and 5 of 14 elements' signs were wrong too. For equal times the compounds' differed by 57%, with no sign wrong. With the phonons' own scattering they differed by 39%, with no sign wrong, in the 14 that gave a value. Most of the measurements are of films or were read off figures, and three doubtful ones were left out. Other studies of three of our worst misses, which we looked for only afterwards, differ from those used by up to tenfold and lie nearer to ours, so these figures may overstate our errors up to twofold."], "members": [{"member": "ZrAu3 (Pmmn)", "note": "In HSE06 the program warned of a possible lower state, with a gap or unpaired spins, though true metals can get that warning too. None was searched for. In r²SCAN its ρλ differs 2.1-fold between directions, so a polycrystal's Hall coefficient can lie far from this mean.", "r²SCAN": -1.64}, {"member": "Au3In (Pmmn)", "note": "In r²SCAN the program puts the Hall tensor's numerical error at over 5%.", "r²SCAN": -0.167}, {"member": "HfAu3 (Pmmn)", "note": "In HSE06 the program warned of a possible lower state, with a gap or unpaired spins, though true metals can get that warning too. None was searched for. In r²SCAN its ρλ differs 2.3-fold between directions, so a polycrystal's Hall coefficient can lie far from this mean.", "r²SCAN": -2.01}]}]}